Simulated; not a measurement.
{"series": "Capture at the levels of Y_Zr in zircon, ZrSiO₄", "what_changes": "the charge", "about": "These values are gathered from the members' own records, and the series may have further members that aren't given here. A pair of members is compared in the methods that have both. The methods disagree on it if two put it in opposite orders, each by more than any stated margin, and it's otherwise too close to tell if one is within that margin. Signs are counted likewise. A percentage is null where the mean size is within the margin. Agreement between methods doesn't show that they're right.", "quantities": [{"quantity": "the level above the valence band, in eV", "methods_and_checks": ["DFT, in supercells of 120 to 224 sites, with the screened hybrid HSE06, r²SCAN with 1/ε∞ of exact exchange (DD-r²SCAN), the middle-range hybrid HISS and plain r²SCAN. Each has its own band edges and its own curves, along the line between the two charges' minima. A small v is a vacancy. HSE06's levels passed their lab check, missing 55 measured ones, mostly in Si, Ge and GaN, by 0.13 eV on average (10% of the gap), while HISS's and r²SCAN's failed it. HSE06's differences within a host missed by 0.14 eV, nearly their own mean size, its only three in oxides were about 0.4 eV too shallow, and no gate oxide or silicon nitride was checked."], "members": [{"member": "(+1/0)", "HSE06": 0.05, "DD-r²SCAN": 0.72, "HISS": 0.56}, {"member": "(0/-1)", "HSE06": 0.3, "DD-r²SCAN": 0.9, "HISS": 0.73}], "agreement": {"margin": 0.03, "all methods": {"on_each_member's_sign": {"agree": 2, "disagree": 0}, "on_each_pair's_order": {"disagree": 0}}, "DD-r²SCAN against HSE06": {"on_each_member's_sign": {"agree": 2, "disagree": 0}, "on_each_pair's_order": {"disagree": 0}, "mean_difference": 0.635, "mean_absolute_difference_as_percent_of_the_mean_size": 362.9, "mean_absolute_difference_in_changes_between_members_as_percent_of_their_mean_size": 28.0}, "HISS against HSE06": {"on_each_member's_sign": {"agree": 2, "disagree": 0}, "on_each_pair's_order": {"disagree": 0}, "mean_difference": 0.47, "mean_absolute_difference_as_percent_of_the_mean_size": 268.6, "mean_absolute_difference_in_changes_between_members_as_percent_of_their_mean_size": 32.0}}}, {"quantity": "the mean of the two charges' relaxation energies, in eV", "methods_and_checks": ["DFT, in supercells of 120 to 224 sites, with the screened hybrid HSE06, r²SCAN with 1/ε∞ of exact exchange (DD-r²SCAN), the middle-range hybrid HISS and plain r²SCAN. Each has its own band edges and its own curves, along the line between the two charges' minima. A small v is a vacancy. These missed their lab check: 20 in HSE06, mostly in GaN, were too large by 0.17 eV on average (53% of their mean), as an offset and not a factor, though changes within a host were good to 28%."], "members": [{"member": "(+1/0)", "note": "HSE06's, DD-r²SCAN's and HISS's rest on an extended curve.", "HISS": 1.39}, {"member": "(0/-1)", "note": "HSE06's, DD-r²SCAN's and HISS's rest on an extended curve.", "DD-r²SCAN": 1.54, "HISS": 1.65}]}, {"quantity": "the classical barrier to capturing a hole, in eV, where the level is in the gap and the curves give one under 2.5", "methods_and_checks": ["DFT, in supercells of 120 to 224 sites, with the screened hybrid HSE06, r²SCAN with 1/ε∞ of exact exchange (DD-r²SCAN), the middle-range hybrid HISS and plain r²SCAN. Each has its own band edges and its own curves, along the line between the two charges' minima. A small v is a vacancy. These missed their lab check: half of 16 in HSE06 were 0.12 to 2.3 eV where the measured activation energy is under 0.09, so a high one doesn't show that the real capture is slow."], "members": [{"member": "(+1/0)", "note": "HSE06's and DD-r²SCAN's rest on an extended curve.", "DD-r²SCAN": 0.06}, {"member": "(0/-1)", "note": "HSE06's, DD-r²SCAN's and HISS's rest on an extended curve.", "DD-r²SCAN": 0.04}]}]}